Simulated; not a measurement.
{"formula": "In2GaF5", "space_group": "P4/mmm", "property": "electronic permittivity and Born charges", "method": {"name": "HSE06 perturbation theory, with the ions held, on the structure from r²SCAN", "program": "dft", "known_error": "In our tests of HSE06 on 19 crystals without moments, the electronic permittivity was typically 2% from the measured one, and at worst 35% too low."}, "notes": ["The indices and the reflectance, at normal incidence, hold well below the gap and above the vibrations, and the polarisability is by Clausius and Mossotti's relation. A single permittivity is a mean over directions, and the single index and the reflectance follow from the mean electronic permittivity. The principal indices are listed lowest first, and the birefringence is their spread.", "Tensors have x along a and y in the plane of a and b, and a Born tensor is that of the atom at its site's listed position, with a row for each direction of the field. An element's sites are numbered in the structure's order.", "The remaining notes are on the crystal's structure and ground state.", "The gap of a halide in r²SCAN is typically 25 to 35% too narrow, by our tests."], "caution": "Some of these results are doubtful; see the notes after them.", "structure": {"cell": {"a": 6.175, "c": 3.893}, "sites": [["In", "2e", 0, 0.5, 0.5], ["Ga", "1a", 0, 0, 0], ["F", "1b", 0, 0, 0.5], ["F", "4j", 0.2143, 0.2143, 0]], "relaxed_in": "r²SCAN", "starting_structure": "a calculated one, made by putting other elements into a structure from the Materials Project or the Crystallography Open Database and relaxing it with the learned potential PET-OMat"}, "values": {"electronic_permittivity": 2.94, "refractive_index": 1.72, "principal_refractive_indices": [1.689, 1.689, 1.766], "birefringence": 0.077, "reflectance_below_the_gap": 0.069, "electronic_polarisability_Å3_per_formula_unit": 13.9, "electronic_permittivity_tensor": [[2.85, 0, 0], [0, 2.85, 0], [0, 0, 3.12]], "born_charges_e": [{"site": "In", "mean": 1.85, "tensor": [[1.12, 0, 0], [0, 2.31, 0], [0, 0, 2.14]]}, {"site": "Ga", "mean": 3.11, "tensor": [[3.0, 0, 0], [0, 3.0, 0], [0, 0, 3.33]]}, {"site": "F1", "mean": -1.4, "tensor": [[-1.14, 0, 0], [0, -1.14, 0], [0, 0, -1.92]]}, {"site": "F2", "mean": -1.36, "tensor": [[-1.32, 0.27, 0], [0.27, -1.32, 0], [0, 0, -1.42]]}]}, "ground_state": {"method": "r²SCAN", "program": "dft", "energy_above_hull_meV_per_atom": 77, "magnetic_order": "none"}, "notes_on_the_results": {"notes": ["The structure's stability wasn't tested in HSE06. In r²SCAN a vibration at Γ is imaginary, at 74i cm⁻¹.", "The remaining notes are on the crystal's structure and ground state.", "Another structure of this formula, one from Alexandria in space group C2/c, lies 55 meV per atom below the crystal."]}, "run_times": {"this_property": ["HSE06 single point (8 atoms, 16 k-points): 4 s on 16 vCPUs (AMD EPYC).", "HSE06 DFPT permittivity and Born charges with their ground state (8 atoms, 16 k-points, further k-points of its own for the field's response): 20 s on 16 vCPUs (AMD EPYC).", "Together these used 6.4 vCPU-minutes."]}}